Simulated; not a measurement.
{"property": "capture of carriers at a defect's level", "host": "wurtzite AlN", "formula": "AlN", "space_group": "P6_3mc", "defect": "Be on a site of Al next to Ge on a site of Al", "symbol": "Be_Al–Ge_Al", "level": "(-1/-2)", "method": "Every value is calculated by DFT, and not measured, in our plane-wave PAW DFT code. Each is under its method's name: the screened hybrid HSE06; DD-r²SCAN, which is r²SCAN with a share of 1/ε∞ = 0.236 of unscreened exact exchange; the middle-range hybrid HISS; or plain r²SCAN, whose gap is too narrow. The cell has 160 sites, on r²SCAN's lattice, with one mean-value k-point and smooth cutoffs centred on 480 eV (HSE06 and HISS) and 510 eV (DD-r²SCAN and r²SCAN). Each charge's start came from a search of many sites, shapes and spins in r²SCAN and HSE06, on an earlier build. HSE06 relaxed those starts. To find two states that a downhill path joins, one charge's structure is then given the other charge and relaxed. Each method relaxed both states at those spins, and followed each along the line through the minima, with closed shells kept unpolarised. Lower electronic states were searched for at both minima's structures, and not at the other points. The points take a looser SCF tolerance than the default, which moved a test's energy by under 0.2 meV. Where the carrier leaves its orbital on the defect, the difference of the two curves is extended as a straight line. Levels have Kumagai and Oba's correction (Phys. Rev. B 89, 195205), and count from that method's own band edges. The ions beyond the cell are added, as a second vibration that a point charge displaces, to the relaxation energies, Huang–Rhys factors, light, barriers and cross-sections. Cross-sections follow Alkauskas, Yan and Van de Walle (Phys. Rev. B 90, 075202), on each method's anharmonic curves. All take HSE06's electron–phonon coupling with the bands within 26 meV of the edge, uncorrected for the cell's charge, and a point charge's Sommerfeld factor at HSE06's harmonic mean mass. That analysis is by our own code. There is no spin–orbit coupling, dispersion term, vibrational entropy or narrowing of the gap by vibrations.", "lab_check": {"result": "This kind missed most of the marks that were set before it was compared with measurements. Only its levels passed. The figures are HSE06's, mostly for Si, Ge and GaN, and no gate oxide or silicon nitride was checked.", "levels": "Passed in HSE06 and DD-r²SCAN, and missed in the other two. 55 of 57 were found, and missed by 0.13 eV on average (10% of the gap), and by up to 0.67. DD-r²SCAN's missed by 0.13, HISS's by 0.18 and r²SCAN's by 0.28. Differences within a host missed by 0.14 eV, which is 90% of their mean size, though those over 0.2 eV had the right sign in 93% of pairs. The only three in oxides (Ga₂O₃ and ZnO) were all about 0.4 eV too shallow (34 to 71% of their depth). HSE06's gaps of GaN and AlN are 8% too narrow, and the other hybrids' 5 to 16% too wide. Oxides' gaps may be further off.", "relaxation_energies": "Missed. 20 were too large by 0.17 eV on average (53% of the measured mean), as an offset and not a factor, and the other hybrids' were larger still. In GaN about 0.07 eV of that comes from how the measured ones are defined. Changes within a host were good to 28%, and those over 0.1 eV had the right sign in 96% of pairs. Ten phonon energies were 37% too low, largely as they leave out the ions beyond the cell.", "light": "Missed. All 16 energies were too low, by 0.45 eV on average (17%; DD-r²SCAN's missed by 12% and HISS's by 11%) and by up to 1.3 in ZnO, though changes over 0.2 eV within a host all had the right sign. Ten widths in GaN were within 11% on average, but their order was unreliable.", "cross_sections": "Missed badly. 30 of 44 got a value. The 16 that release under three times their relaxation energy were off by a median factor of 10, and by up to 10⁵. The other 14 were off by a median factor of about 6,000, and by up to 10¹⁰ or more, nearly all too low, as were all 7 at attractive centres.", "barriers": "Missed. The cross-sections' own had a value for only 11, which missed by 0.02 eV on average, or as much as their size. Of the 16 classical barriers on the curves, 8 were under 0.1 eV, and the rest were 0.12 to 2.3 eV. So a high barrier or a small cross-section here doesn't show that the real capture is slow."}, "known_error": "A random sample, of 69 levels of 25 defects, was repeated in HSE06 in a cell about twice as large, at one k-point. In gaps over 2 eV the levels moved by 0.3% of the gap on average, the relaxation energies by 1.5% of their mean and the barriers by 5% of theirs. In narrower gaps those were 1.3%, 7% and 27%, the last mostly in a few cases. Cross-sections typically moved under twofold, but at worst by over 10⁵ (in Ge). By the later, fuller set of those repeats, about one in nine distances between the minima, and one in seven Huang–Rhys factors, moved by 10% or more. Searching 26 crossings in all coordinates changed their barriers by about 20% of their mean, and lowered 5 by over 0.1 eV. In a small cell, VASP's HSE06 repeated 172 sums of the two relaxation energies to 0.3% of their mean in the wider gaps, and to 0.5% in the narrower. In one more it ended in another electronic state, and was 55% higher. A barrier that rests on an extended curve is rough. Searching 61 defects again, with three times the random moves, found a lower state at 7 of their 183 stable charges (4%).", "definitions": "Q is the mass-weighted distance along the straight line from the higher charge's minimum (x = 0) to the lower's (x = 1). A charge's relaxation energy is its energy at the other's structure above its own minimum. Its phonon energy is from the cell's curvature along Q about that minimum, and its Huang–Rhys factor counts the phonons in its relaxation. A barrier on the curves is the least classical energy at which the two states meet, with the carrier at its band's edge. Tunnelling or a crossing off the line can make a real activation energy far lower, and a repulsive centre's field adds to it. Marcus's is (released − λ)²/4λ, for the mean relaxation energy λ, where the two are within twofold. A capture is inverted if it releases more than the final charge's relaxation energy. Light's energies are vertical ones, between the level and that band's edge. They're given where they lie in the gap and both charges keep the carrier on the defect, and don't show that it glows. A width is at half height, for a Gaussian. It takes one vibration along the line for all those in the cell, and so is narrower than they would give wherever soft and stiff ones both take part. A cross-section is for direct capture by many phonons alone, into one final structure, and is the coefficient over √(3kT/m), with the density-of-states mass. It leaves out capture through excited or hydrogen-like states, other vibrations, Auger capture and light, so a real one can be far larger. The carrier is taken to be in its band, though many oxides trap holes by themselves. A host's atom between the sites, with an empty site beside it, has sometimes just swung aside by about 1 Å, with its bonds whole. A small v is a vacancy.", "notes_with_values_in_HSE06_unless_they_name_another_method": ["Some of these results are doubtful; see the notes after them."], "band_gap_eV": {"HSE06": 5.59, "DD-r²SCAN": 6.65, "HISS": 6.62, "r²SCAN": 4.91}, "level_above_valence_band_eV": {"HSE06": 4.57, "DD-r²SCAN": 5.14, "HISS": 5.06, "r²SCAN": 4.04}, "distance_between_the_minima_u½Å": {"HSE06": 3.96, "DD-r²SCAN": 4.12, "HISS": 4.16, "r²SCAN": 3.79}, "longest_move_of_an_atom_Å": {"HSE06": 0.76, "DD-r²SCAN": 0.78, "HISS": 0.79, "r²SCAN": 0.72}, "part_of_each_relaxation_energy_from_ions_beyond_the_cell_eV": 0.2, "states": [{"charge": -1, "net_spin_μB": 1, "structure_in_HSE06": "One Ge lies on a 4-fold site of Al, with 4 N at 1.93 to 2.04 Å. One Be lies on a 4-fold site of Al, with 4 N at 1.78 to 1.85 Å. Those two atoms are 3.05 Å apart.", "relaxation_energy_eV": {"HSE06": 1.27, "DD-r²SCAN": 1.29, "HISS": 1.32, "r²SCAN": 1.22}, "phonon_energy_meV": {"HSE06": 35, "DD-r²SCAN": 37, "HISS": 38, "r²SCAN": 32}, "Huang_Rhys_factor": {"HSE06": 33.0, "DD-r²SCAN": 31.0, "HISS": 31.0, "r²SCAN": 34.0}}, {"charge": -2, "net_spin_μB": 0, "structure_in_HSE06": "One Ge lies on a 4-fold site of Al, with 3 N at 1.95 to 2.02 Å. One Be lies on a 4-fold site of Al, with 4 N at 1.74 to 1.85 Å. Those two atoms are 3.10 Å apart. Of the host's other atoms, these have drawn together: N–Al from 3.08 to 1.96 Å.", "relaxation_energy_eV": {"HSE06": 1.83, "DD-r²SCAN": 2.04, "HISS": 2.19, "r²SCAN": 1.7}, "phonon_energy_meV": {"HSE06": 56, "DD-r²SCAN": 58, "HISS": 59, "r²SCAN": 55}, "Huang_Rhys_factor": {"HSE06": 31.0, "DD-r²SCAN": 34.0, "HISS": 35.0, "r²SCAN": 29.0}}], "electron_capture": {"reaction": "Be_Al–Ge_Al(-1) + e⁻ → Be_Al–Ge_Al(-2)", "centre": "repulsive", "energy_released_eV": {"HSE06": 1.02, "DD-r²SCAN": 1.51, "HISS": 1.56, "r²SCAN": 0.86}, "barrier_on_the_curves_eV": {"DD-r²SCAN": 0.08}, "Marcus's_barrier_eV": {"HSE06": 0.05, "DD-r²SCAN": 0.0, "HISS": 0.01, "r²SCAN": 0.06}, "absorbed_light_that_frees_the_carrier_eV": {"HSE06": 2.29, "DD-r²SCAN": 2.8, "HISS": 2.88, "r²SCAN": 2.08}, "direct_multiphonon_cross_section_at_300_K_cm²": {"HSE06": 4.9e-18, "DD-r²SCAN": 7.9e-17, "HISS": 3.8e-17, "r²SCAN": 3.8e-18}, "its_range_among_the_hybrids_in_decades": 1.2, "in_HSE06": {"coupling_eV_per_u½Å": 0.092, "coupling_taken_at": "Be_Al–Ge_Al(-2)", "Sommerfeld_factor_at_300_K": 0.0077, "coefficient_at_300_K_cm³_per_s": 1e-10, "cross_section_cm²": {"150 K": 5.4e-20, "450 K": 3.2e-17}, "its_activation_energy_near_300_K_eV": 0.14}}, "hole_capture": {"reaction": "Be_Al–Ge_Al(-2) + h⁺ → Be_Al–Ge_Al(-1)", "centre": "attractive", "energy_released_eV": {"HSE06": 4.57, "DD-r²SCAN": 5.14, "HISS": 5.06, "r²SCAN": 4.04}, "barrier_on_the_curves_eV": {"HSE06": "over 2.5", "DD-r²SCAN": "over 2.5", "HISS": "over 2.5", "r²SCAN": "over 2.5"}, "Marcus's_barrier_eV": {"HSE06": 1.47, "DD-r²SCAN": 1.81, "HISS": 1.56, "r²SCAN": 1.14}, "emitted_light_eV": {"HSE06": 3.3, "DD-r²SCAN": 3.85, "HISS": 3.74, "r²SCAN": 2.82}, "its_width_at_0_K_eV": {"HSE06": 0.5, "DD-r²SCAN": 0.51, "HISS": 0.51, "r²SCAN": 0.5}, "doubts_on_the_cross_section": "In HSE06 the capture releases over three times its relaxation energy, where one vibration gives far too little, and other routes usually take over. An attractive centre often captures much faster through its hydrogen-like states.", "direct_multiphonon_cross_section_at_300_K_cm²": {"HSE06": "under 1e-24", "DD-r²SCAN": "under 1e-24", "HISS": "under 1e-24", "r²SCAN": "under 1e-24"}, "in_HSE06": {"coupling_eV_per_u½Å": 0.085, "coupling_taken_at": "Be_Al–Ge_Al(-1)", "Sommerfeld_factor_at_300_K": 32.0}}, "agreement_between_methods": {"the_level_lies": {"in the gap's upper half": "HSE06, DD-r²SCAN, HISS and r²SCAN"}, "the_lower_barrier_on_the_curves_is": {"the electron's": "HSE06, DD-r²SCAN, HISS and r²SCAN"}, "the_electron's_capture_is": {"not inverted": "HSE06, DD-r²SCAN, HISS and r²SCAN"}, "the_hole's_capture_is": {"inverted": "HSE06, DD-r²SCAN, HISS and r²SCAN"}, "range_of_λ_among_the_hybrids_as_percent_of_its_mean": 12}, "atoms_in_HSE06": {"orbital_that_takes_the_carrier": "By Löwdin's projections at x = 0.43 and one k-point, which can make like atoms differ, it has 32% on Ge1 (mostly s), 20% on N7 (mostly p), 12% on N1 (mostly p) and 9% on N6 (mostly p), and 4% on the half of the atoms that is furthest from the defect.", "bonds_and_near_distances_that_change_most_Å_from_-1_to_-2": ["N7–Al3 2.923 → 1.962", "N7–Ge1 2.045 → 2.771", "Al3–N9 1.907 → 2.058", "N7–Al1 1.884 → 1.813", "Al2–N5 1.935 → 1.869", "Al3–N8 1.894 → 1.955"], "columns": "atom | place at x = 0, in Å from the defect's middle | move to x = 1, in Å | moments at x = 0 and 1, in μB | Bader charges likewise", "nearest_atoms": ["Ge1 | -0.69 0.50 1.27 | -0.11 -0.11 0.02 | 0.25 0.00 | 1.56 1.05", "Be1 | 0.69 -0.50 -1.27 | 0.00 0.02 -0.02 | 0.01 0.00 | 1.72 1.72", "N1 | 0.73 -0.58 0.51 | 0.00 0.07 -0.06 | 0.15 0.00 | -2.20 -2.25", "N2 | 0.67 -2.23 -1.83 | 0.00 0.01 -0.01 | 0.01 0.00 | -2.47 -2.47", "N3 | 2.18 0.40 -1.82 | 0.01 0.01 -0.02 | 0.00 0.00 | -2.47 -2.47", "N4 | -0.82 0.41 -1.83 | -0.01 -0.01 -0.04 | 0.00 0.00 | -2.46 -2.47", "N5 | -2.35 -0.42 0.69 | -0.12 -0.07 -0.13 | 0.00 0.00 | -2.25 -2.28", "N6 | -0.95 2.34 0.56 | 0.06 -0.07 -0.01 | 0.14 0.00 | -2.25 -2.28", "N7 | -0.93 0.40 3.30 | 0.02 0.04 0.76 | 0.12 0.00 | -2.27 -2.48", "Al1 | -0.90 2.22 3.77 | 0.01 0.02 0.10 | 0.01 0.00 | 2.48 2.48", "Al2 | -2.36 -0.45 -1.24 | -0.03 -0.02 -0.06 | 0.00 0.00 | 2.48 2.48", "N8 | -0.89 2.23 5.66 | 0.01 0.14 0.12 | 0.00 0.00 | -2.49 -2.48", "Al3 | -0.90 0.42 6.22 | 0.01 0.01 -0.20 | 0.01 0.00 | 2.48 2.50", "N9 | -0.89 0.42 8.13 | 0.01 0.00 -0.05 | 0.00 0.00 | -2.48 -2.47"]}, "curves_in_HSE06": {"columns": "x | Q in u½Å | the cell's energy in eV above its own minimum, of Be_Al–Ge_Al(-1) | of Be_Al–Ge_Al(-2). Brackets mark a point that the curve leaves out, as one charge's electrons are changing their state there or before it, and a dash one that wasn't obtained.", "points": ["-0.66 | -2.61 | 2.665 | (4.699)", "-0.53 | -2.10 | 1.445 | (3.462)", "-0.39 | -1.53 | 0.613 | (2.588)", "-0.33 | -1.29 | 0.399 | (2.347)", "0.00 | 0.00 | 0.000 | 1.629", "0.14 | 0.57 | 0.032 | 1.409", "0.29 | 1.13 | 0.097 | 1.160", "0.43 | 1.70 | 0.184 | 0.877", "0.57 | 2.26 | 0.303 | 0.582", "0.71 | 2.83 | 0.471 | 0.306", "0.86 | 3.39 | 0.712 | 0.092", "1.00 | 3.96 | 1.073 | 0.000", "1.19 | 4.69 | 1.874 | 0.247", "1.28 | 5.06 | 2.525 | 0.645", "1.38 | 5.47 | 3.603 | 1.462", "1.48 | 5.84 | 5.021 | 2.674"]}, "host_crystal": {"primitive_cell_Å": ["3.1071 0.0000 0.0000", "-1.5536 2.6908 0.0000", "0.0000 0.0000 4.9789"], "supercell_matrix": [[-4, 0, 0], [1, -2, 2], [2, 5, 0]], "nearest_image_Å": 12.4, "means_over_directions_in_r²SCAN": {"optical_permittivity": 4.24, "static_permittivity": 8.23, "mean_longitudinal_optical_phonon_meV": 113}, "masses_of_one_band_and_valley_in_HSE06": {"electron": {"density_of_states": 0.3, "harmonic_mean": 0.3}, "hole": {"density_of_states": 1.6, "harmonic_mean": 0.64}}}, "notes_on_the_results": {"notes_with_values_in_HSE06_unless_they_name_another_method": ["This Be_Al–Ge_Al(-1) lies 0.08 eV above the lowest that was found at that charge, and so is metastable. The level between the two charges' lowest states is at 4.66 eV from the valence band's edge.", "Be_Al–Ge_Al(-1) is never the lowest charge (a negative U), by at least 0.53 eV: 0 and -2 are equal at 5.18 eV from the valence band's edge.", "In the search for starts this pair at -2 lay above its separated parts at every Fermi level, so there it isn't bound, and would last only while they can't move.", "In HSE06, DD-r²SCAN, HISS and r²SCAN an atom moves by over 0.6 Å, so one straight vibration describes the change only roughly.", "In r²SCAN the bound on the hole's barrier holds only on this straight line. Two parabolas with the mean relaxation energy would cross at under half that height, so a bent path may be far lower."]}, "run_times": ["HSE06 relaxation and search for lower electronic states in our DFT code, 4 runs (160 atoms): 22 to 42 s each on one H100.", "HSE06 in our DFT code: both charges' relaxations, the points of both curves, and the searches for lower electronic states (160 atoms): 173 s on one H100.", "HSE06 relaxation of the perfect supercell, and band edges in the primitive cell, in our DFT code (160 atoms): 16 s on one H200.", "HSE06 electron–phonon couplings with the band edges in our DFT code (160 atoms): 79 s on one H100.", "DD-r²SCAN in our DFT code: both charges' relaxations, the points of both curves, and the searches for lower electronic states (160 atoms): 207 s on one H100.", "DD-r²SCAN relaxation of the perfect supercell, and band edges in the primitive cell, in our DFT code (160 atoms): 17 s on one H200.", "HISS in our DFT code: both charges' relaxations, the points of both curves, and the searches for lower electronic states (160 atoms): 247 s on one H100.", "HISS relaxation of the perfect supercell, and band edges in the primitive cell, in our DFT code (160 atoms): 34 s on one H200.", "r²SCAN in our DFT code: both charges' relaxations, the points of both curves, and the searches for lower electronic states (160 atoms): 504 s on 32 vCPUs (Intel Xeon 6975P-C).", "r²SCAN relaxation of the perfect supercell, and band edges in the primitive cell, in our DFT code (160 atoms): 12 s on one H200."]}